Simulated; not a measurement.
{"guest": "B", "face": "δ-Ni₂Si(100)", "about": "B in place of Ni, from the face inwards. That bears on whether it gathers at the face of a growing film of Ni2Si, or is buried in it. The face was cut from the crystal with a = 5.02, b = 3.71, c = 7.04 Å, with Ni outermost.", "method": "Plane-wave PAW DFT in VASP 6.6.1, with its usual datasets at 450 eV. rev-vdW-DF2 made the structures, from the proposals of the learned potential PET-MAD. RPBE, BEEF-vdW and r²SCAN+rVV10 are single points on those, with all lengths scaled to each one's own lattice. The face is an ideal one, in a small cell with no other defect, and energies are electronic unless they say otherwise. The slab is Ni40Si20, 11.9 Å thick with its lowest 24 atoms held, in a cell of 0.52 nm² by 25.6 Å. Its k-mesh is 3×3 for structures and 4×5 shifted for energies, which are extrapolated from a Gaussian smearing of 0.2 eV, and have a dipole correction. The slab's runs have no spin, and each state was tested for a magnet from one start in rev-vdW-DF2. As the clean slab relaxed, an atom moved by 0.44 Å from the ideal cut. Against rev-vdW-DF2's, lengths are +1.2% in RPBE, +0.7% in BEEF-vdW, -0.9% in r²SCAN+rVV10. The guest is counted from BH3 less 3/2 H2, in the gas, and the atom that it replaces from ferromagnetic solid Ni, which needn't be in equilibrium with this compound.", "search": "One Ni atom was replaced in each of 4 of its planes, which belong to 2 unlike sublattices. Energies are compared within each. At each site, PET-MAD relaxed 32 starts up to 1.5 Å off the site, and DFT the lowest one or two that stayed within 2.4 Å of it and left the other atoms on theirs. Any structure in which whole planes of the film had slid was set aside, even if lower, since these values are for the unfaulted film. The guest may be lower between the atoms, on top of the face, or where a neighbour has filled the site, none of which is sought here, and nor is any barrier.", "known_errors": ["Our check against measurements, mostly quoted ones, had only lone atoms in pure metals, with no halogen and only two on a lattice site. It added the interstitials' zero-point energies. For the deepest H's energy against the enthalpy of solution in the bulk, in 14 cases (H), rev-vdW-DF2 was off by a mean 0.11 eV (24% of their mean size), and by 21% in the changes between them, which met our mark. The first figure is 42% in RPBE, 52% in BEEF-vdW and 23% in r²SCAN+rVV10. For the face's state against the deepest, beside the enthalpy of segregation, in 15 cases (C, S, Si and H), rev-vdW-DF2 was off by a mean 0.29 eV (23% of their mean size), and by 56% in the changes between them, which missed our mark. The first figure is 25% in RPBE, 25% in BEEF-vdW and 30% in r²SCAN+rVV10. Those on a lattice site were off by 0.70 eV (50%) and 0.75 eV (79%), against measurements that we had marked beforehand as weak.", "In random samples, the differences between a case's states and tops moved by a mean 0.01 eV (1% of their mean size) and at most 0.10 eV, in 174 cases, with two more k-points each way in rev-vdW-DF2. Lone atoms' formation energies then moved by a mean 0.01 eV (1% of their mean size) and at most 0.14 eV, in 171 cases. The Bader charges' grid wasn't tested.", "Our DFT code, a second code with its own datasets, differed on the energies between states and tops by a mean 0.02 eV (1% of their mean size) and at most 0.14 eV, in 122 cases, and in r²SCAN+rVV10 by a mean 0.02 eV (1% of their mean size) and at most 0.15 eV, in 122 cases. It didn't repeat the formation energies.", "On lattice sites, a larger slab moved those differences in rev-vdW-DF2 by a mean 0.11 eV (13% of their mean size) and at most 0.53 eV, in 18 cases, and the formation energies by a mean 0.09 eV (5% of their mean size) and at most 0.59 eV, in 20 cases.", "Between the atoms, a larger slab moved those differences in rev-vdW-DF2 by a mean 0.08 eV (4% of their mean size) and at most 0.37 eV, in 9 cases, and the formation energies by a mean 0.05 eV (4% of their mean size) and at most 0.20 eV, in 9 cases.", "With three times the starts, on the same potential, 1 of 119 states and 1 of 15 tops were new or over 0.05 eV lower."], "sites": [{"site_under_the_outermost_atoms_Å": 0.0, "sublattice": "A", "the_guest_lies": "in the site", "formation_energy_eV": {"rev-vdW-DF2": -0.28, "RPBE": 0.07, "BEEF-vdW": 0.08, "r²SCAN+rVV10": -0.34, "range": "0.42 eV, 218% of their mean size", "signs": "differ"}, "energy_over_that_at_4.4_Å_eV": {"rev-vdW-DF2": -1.82, "RPBE": -1.72, "BEEF-vdW": -1.73, "r²SCAN+rVV10": -2.04, "range": "0.32 eV, 18% of their mean size", "signs": "agree"}, "in_rev-vdW-DF2": {"move_off_the_site_Å": 0.61, "height_over_the_clean_face's_outermost_atoms_Å": -0.57, "nearest_neighbours_Å": {"Ni": [1.98, 2.13, 2.13, 2.22], "Si": [2.17, 2.17]}, "bader_charge_e": -0.44, "largest_move_of_a_film_atom_Å": 0.2, "it_and_its_neighbours_Å": "B 0.00 0.00 -0.57; Ni 0.41 0.21 -2.49; Ni -1.76 1.02 -1.22; Ni -0.16 -2.03 -1.22; Si 1.82 -1.17 -0.46; Si 0.06 2.17 -0.46; Ni 1.96 1.03 -0.67"}}, {"site_under_the_outermost_atoms_Å": 0.7, "sublattice": "B", "the_guest_lies": "in the site", "formation_energy_eV": {"rev-vdW-DF2": 0.07, "RPBE": 0.35, "BEEF-vdW": 0.34, "r²SCAN+rVV10": 0.07, "range": "0.28 eV, 135% of their mean size", "signs": "agree"}, "energy_over_that_at_3.8_Å_eV": {"rev-vdW-DF2": -0.1, "RPBE": -0.18, "BEEF-vdW": -0.22, "r²SCAN+rVV10": -0.12, "range": "0.12 eV, 77% of their mean size", "signs": "agree"}, "in_rev-vdW-DF2": {"move_off_the_site_Å": 0.36, "height_over_the_clean_face's_outermost_atoms_Å": -0.91, "nearest_neighbours_Å": {"Si": [2.1, 2.1, 2.5], "Ni": [2.11, 2.12, 2.12, 2.14]}, "bader_charge_e": -0.62, "largest_move_of_a_film_atom_Å": 0.42, "it_and_its_neighbours_Å": "B 0.00 0.00 -0.91; Si -1.63 1.28 -0.57; Si 0.13 -2.07 -0.57; Ni -1.28 -0.68 -2.45; Ni 0.43 1.94 -1.64; Ni 1.85 -0.74 -1.64; Ni -1.73 -0.91 -0.03; Si 0.68 0.36 -3.29"}}, {"site_under_the_outermost_atoms_Å": 3.8, "sublattice": "B", "the_guest_lies": "beside or over the vacancy, rather than in it", "formation_energy_eV": {"rev-vdW-DF2": 0.17, "RPBE": 0.53, "BEEF-vdW": 0.56, "r²SCAN+rVV10": 0.19, "range": "0.39 eV, 108% of their mean size", "signs": "agree"}, "in_rev-vdW-DF2": {"move_off_the_site_Å": 1.85, "height_over_the_clean_face's_outermost_atoms_Å": -1.93, "nearest_neighbours_Å": {"Ni": [2.05, 2.1, 2.1, 2.13, 2.13], "Si": [2.26, 2.43, 2.44]}, "bader_charge_e": -0.23, "largest_move_of_a_film_atom_Å": 0.85, "it_and_its_neighbours_Å": "B 0.00 0.00 -1.93; Ni 1.81 0.96 -1.99; Ni -1.75 1.03 -2.44; Ni -0.14 -2.03 -2.44; Ni -0.12 1.75 -0.72; Ni 1.38 -1.09 -0.72; Si -0.67 -0.35 0.20; Si 1.82 -1.06 -3.15; Si 0.16 2.10 -3.15"}}, {"site_under_the_outermost_atoms_Å": 4.4, "sublattice": "A", "the_guest_lies": "in the site", "formation_energy_eV": {"rev-vdW-DF2": 1.54, "RPBE": 1.79, "BEEF-vdW": 1.81, "r²SCAN+rVV10": 1.7, "range": "0.27 eV, 16% of their mean size", "signs": "agree"}, "in_rev-vdW-DF2": {"move_off_the_site_Å": 0.71, "height_over_the_clean_face's_outermost_atoms_Å": -4.31, "nearest_neighbours_Å": {"Ni": [2.08, 2.1, 2.14, 2.21, 2.47], "Si": [2.16, 2.2]}, "bader_charge_e": -0.4, "largest_move_of_a_film_atom_Å": 0.41, "it_and_its_neighbours_Å": "B 0.00 0.00 -4.31; Ni -1.98 -0.43 -3.86; Ni -0.41 -1.74 -5.41; Ni -0.25 0.48 -2.24; Si -0.20 -1.72 -3.01; Si 1.61 -0.64 -5.65; Ni 1.84 -0.50 -3.18; Ni -0.35 0.41 -6.72"}}], "doubts": ["Some of these results are doubtful; see the notes after them."], "notes_on_the_results": {"doubts": ["The clean slab may be a magnet, as its test with spin gave no usable energy."]}, "run_times": ["rev-vdW-DF2 single points on a crystal at several volumes in VASP, 2 runs (1 to 12 atoms): 356 to 1,033 s each on 16 vCPUs (AMD EPYC).", "RPBE single points on a crystal at several volumes in VASP, 2 runs (1 to 12 atoms): 41 to 621 s each on 16 vCPUs (AMD EPYC).", "BEEF-vdW single points on a crystal at several volumes in VASP, 2 runs (1 to 12 atoms): 380 to 1,097 s each on 16 vCPUs (AMD EPYC).", "r²SCAN+rVV10 single points on a crystal at several volumes in VASP, 2 runs (1 to 12 atoms): 106 to 1,146 s each on 16 vCPUs (AMD EPYC).", "a search with the learned potential PET-MAD, 5 runs (60 atoms): 52 to 67 s each on 16 vCPUs (AMD EPYC, Intel Xeon).", "rev-vdW-DF2 relaxation of a slab in VASP, with the learned potential PET-MAD choosing the steps, 7 runs (60 atoms): 646 to 1,347 s each on 16 vCPUs (AMD EPYC, Intel Xeon).", "rev-vdW-DF2 single point on a slab in VASP, with Bader's charges by critic2, 6 runs (60 atoms): 455 to 707 s each on 16 vCPUs (AMD EPYC, Intel Xeon).", "RPBE, BEEF-vdW and r²SCAN+rVV10 single points on a slab in VASP, 5 runs (60 atoms): 3,243 to 4,123 s each on 16 vCPUs (AMD EPYC).", "rev-vdW-DF2 test for spin in VASP, 5 runs (60 atoms): 4,252 to 6,151 s each on 16 vCPUs (AMD EPYC, Intel Xeon).", "rev-vdW-DF2 relaxation of a molecule, and its single points in four functionals, in VASP, 2 runs (2 to 4 atoms): 132 to 462 s each on 16 vCPUs (AMD EPYC)."]}